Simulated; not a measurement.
{"formula": "Al2SbAs", "space_group": "P-4m2", "property": "a dopant's or impurity's charge states, levels and formation energy", "of": {"defect": "Se on As's site"}, "series": ["Guests on As's site in Al2SbAs (P-4m2)", "Se on As's site in different crystals"], "results": {"r²SCAN+rVV10": {"method": {"name": "r²SCAN+rVV10 supercell at one k-point, searched from several starting structures in PBEsol, corrected for its size, and set against HSE06's band edges, with the energies of the states that are stable or nearly so from a larger supercell of 96 atoms at four k-points", "program": "VASP 6.6.1 for the supercells and the alignment of the band edges, and our DFT code for the host's permittivities, gap in HSE06 and competing phases, with our own scripts for the search, the relaxations and the size correction", "known_error": "As it's run here, 16 levels of single donors were 0.12 eV from measured ones on average, or 39% of their mean depth. It gave no value for 4 more, which may be the harder ones. The tests of the method as it's run here weren't blind: the calculation, and our rules for which values count, were refined after results on those cases had been seen, though nothing was fitted to them. With earlier builds and no larger supercell, a blind test missed our pass mark on 20 donors, whose depths were 0.15 eV from measured ones on average (75% of the mean depth). Formation energies were checked only for 8 interstitial 3d metals in Si, and were 0.43 eV (16%) from measured ones on average, and mostly too low.", "formation_energies": "They are VASP's, all lowered by 0.03 eV, which is our DFT code's difference from it on single points at a charge of +1, each with its own elements. That is because VASP's PAW files here are lighter."}, "values": {"host_band_gap_in_HSE06_eV": 1.33, "stable_charges": [1, 0], "transition_levels": [{"charges": "+1/0", "rests_on": "a hydrogen-like model with r²SCAN's band mass", "above_valence_band_eV": 1.31, "below_conduction_band_eV": 0.02, "kind": "shallow donor"}], "formation_energy_with_fermi_level_at_valence_band_top_eV": {"+1": -0.51, "0": 0.8}, "formation_energy_with_fermi_level_in_mid_gap_eV": 0.15, "growth_for_these_energies": {"favours_the_defect": "most", "chemical_potentials_from_elements_at_0_K_eV": {"Se": -1.65, "As": -1.22}, "in_equilibrium_with": ["the phases into which the crystal would decompose, in its place", "elemental Al", "solid AlAs from the Materials Project", "solid Al₂Se₃ from the Materials Project"]}}, "bader_charges": {"method": "Bader's partition of r²SCAN+rVV10's density in our DFT code, on VASP's structures and spins, in units of e. They are usually much smaller than formal charges.", "by_the_cell's_charge": {"+1": {"guest": -1.57, "atom_that_it_replaces": -2.06, "nearest_neighbours": [{"element": "Al", "count": 4, "mean_charge": 1.98, "in_the_perfect_crystal": 1.99}]}}}, "second_code": {"method": "Our DFT code repeated the stable states in r²SCAN+rVV10 as single points on VASP's structures and spins, with its own PAW files and its own energies of the elements. It then searched each for a lower electronic state, with the spin free and the atoms held. The structures, the band edges, any change in a larger supercell and any hydrogen-like estimate are taken from the first calculation, so those aren't checked.", "formation_energy_from_the_elements_in_mid_gap": {"VASP_eV": -0.26, "dft_eV": -0.28, "difference_as_percent": -9.7}, "search_by_charge": {"+1": "It found no state more than 0.05 eV lower."}}}, "HSE06": {"method": {"name": "HSE06 supercell at one k-point, with the atoms relaxed from where r²SCAN+rVV10 left them after a search in PBEsol, and corrected for its size, with r²SCAN+rVV10's changes of energy in a larger supercell of 96 atoms at four k-points", "program": "Our DFT code, after the semilocal runs in VASP 6.6.1, with our own scripts for the search, the relaxations and the size correction", "known_error": "As it's run here, 19 levels of single donors were 0.10 eV from measured ones on average, or 32% of their mean depth. It gave no value for 1 more, which may be the harder ones. The tests of the method as it's run here weren't blind: the calculation, and our rules for which values count, were refined after results on those cases had been seen, though nothing was fitted to them. With an earlier build of VASP, no larger supercell and the atoms held, a blind test missed our pass mark on 20 donors, whose depths were 0.13 eV from measured ones on average (59% of the mean depth)."}, "values": {"host_band_gap_eV": 1.34, "stable_charges": [1, 0], "transition_levels": [{"charges": "+1/0", "rests_on": "a hydrogen-like model with r²SCAN's band mass", "above_valence_band_eV": 1.32, "below_conduction_band_eV": 0.02, "kind": "shallow donor"}]}}, "DD-RSH-CAM": {"method": {"name": "DD-RSH-CAM supercell at one k-point, with the atoms relaxed from where r²SCAN+rVV10 left them after a search in PBEsol, and corrected for its size, with r²SCAN+rVV10's changes of energy in a larger supercell of 96 atoms at four k-points", "program": "Our DFT code, after the semilocal runs in VASP 6.6.1, with our own scripts for the search, the relaxations and the size correction", "known_error": "As it's run here, 20 levels of single donors were 0.15 eV from measured ones on average, or 50% of their mean depth, and mostly too deep. The tests of the method as it's run here weren't blind: the calculation, and our rules for which values count, were refined after results on those cases had been seen, though nothing was fitted to them. With an earlier build of VASP, no larger supercell and the atoms held, a blind test missed our pass mark on 17 donors, whose depths were 0.19 eV from measured ones on average (79% of the mean depth)."}, "values": {"host_band_gap_eV": 1.42, "stable_charges": [1, 0], "transition_levels": [{"charges": "+1/0", "rests_on": "a hydrogen-like model with r²SCAN's band mass", "above_valence_band_eV": 1.4, "below_conduction_band_eV": 0.02, "kind": "shallow donor"}]}}}, "agreement": "The functionals r²SCAN+rVV10, HSE06 and DD-RSH-CAM agree that this defect can turn positive (a donor level), and that it is stable at a charge of +1 and 0. A level counts here however deep it is, and needn't dope the crystal. The one level that can be compared is (+1/0): r²SCAN+rVV10, HSE06 and DD-RSH-CAM make it shallow by the same hydrogen-like model, and differ by 1% of the gap. These results aren't independent: the hybrids start from r²SCAN+rVV10's structures and spins, or from each other's, and try no other charge, and r²SCAN+rVV10 takes HSE06's band edges.", "formation_energy_from_the_elements_in_mid_gap": {"about": "The guest comes from its element at 0 K, and any atom that it replaces returns to its own, so no compound limits their chemical potentials. The Fermi level is in the middle of HSE06's gap, and each method has its own lowest charge there. The elements have r²SCAN's structures and magnetic orders in each method, but for weak moments and moves worth under 0.05 eV, and any change that r²SCAN found in a larger supercell is added in each. Unless it's noted otherwise, the r²SCAN and rev-vdW-DF2 values are VASP's, shifted by our DFT code's difference from it on single points in r²SCAN. The HSE06 value comes from the same code and supercells as its levels, with no dispersion forces. The rev-vdW-DF2 value comes from single points in VASP on r²SCAN's structures and spins, at each charge within 0.5 eV of the lowest in r²SCAN. HSE06's and rev-vdW-DF2's formation energies haven't been checked against measurements.", "r²SCAN+rVV10": {"program": "VASP, shifted towards our DFT code", "charge": 1, "energy_eV": -0.28}, "HSE06": {"program": "our DFT code", "charge": 1, "energy_eV": -0.24, "by_charge_with_fermi_level_at_valence_band_top_eV": {"+1": -0.92}}, "rev-vdW-DF2": {"program": "VASP, shifted towards our DFT code", "charge": 1, "energy_eV": -0.27}, "agreement": {"on_the_sign": "they agree", "spread_eV": 0.04, "spread_as_percent_of_the_mean_size": 15}}, "explaining_quantities": {"about": "These are for the first supercell, and the charges that came out stable, except those whose energy is only an estimate. Each functional relaxes from the last one's structure, and stops once it's predicted to gain under 8 meV more (16 in r²SCAN, after its first step), so distances may be a few hundredths of an Å off its own minimum, or still the last one's. One k-point can split bonds that should be equal, by as much as 6% for a soft centre in a narrow gap, and so a splitting of that size doesn't show a real distortion. A guest's move off its site may be false too. Orbitals are Kohn–Sham ones at the supercell's one k-point, which misses the band edges, and count from that functional's own valence-band top with no correction for the cell's charge, so they aren't transition levels. The nearest atoms needn't all be bonded.", "host_band_edges_on_r²SCAN+rVV10's_structure_with_the_mean_potentials_aligned": {"r²SCAN+rVV10": {"valence_band_top_eV": 0.0, "conduction_band_bottom_eV": 1.02}, "HSE06": {"valence_band_top_eV": -0.25, "conduction_band_bottom_eV": 1.08}}, "host_static_permittivity_in_r²SCAN_principal_values": [11.1, 11.1, 11.2], "r²SCAN+rVV10": {"moments_and_shares": "within VASP's atomic spheres", "nearest_atoms_of_the_replaced_atom_Å": {"Al": [2.49, 2.49, 2.49, 2.5]}, "by_charge": {"+1": {"no_atom_moved_in_this_functional": true, "nearest_atoms_Å": {"Al": [2.57, 2.59, 2.59, 2.6]}, "guest_off_its_site_Å": 0.0, "largest_move_of_a_host_atom_Å": 0.11, "the_cell's_moment_μB": 0, "highest_filled_orbital": {"eV": -0.37, "percent_on_the_guest": 0}, "lowest_empty_orbital": {"eV": 1.37, "percent_on_the_guest": 7}}}}, "HSE06": {"moments_and_shares": "Hirshfeld's and Voronoi's, in our DFT code", "nearest_atoms_of_the_replaced_atom_Å": {"Al": [2.5, 2.5, 2.5, 2.5]}, "by_charge": {"+1": {"no_atom_moved_in_this_functional": true, "nearest_atoms_Å": {"Al": [2.58, 2.59, 2.6, 2.6]}, "guest_off_its_site_Å": 0.0, "largest_move_of_a_host_atom_Å": 0.11, "the_cell's_moment_μB": 0, "highest_filled_orbital": {"eV": -0.42, "percent_on_the_guest": 0}, "lowest_empty_orbital": {"eV": 1.73, "percent_on_the_guest": 4}}}}, "DD-RSH-CAM": {"moments_and_shares": "Hirshfeld's and Voronoi's, in our DFT code", "nearest_atoms_of_the_replaced_atom_Å": {"Al": [2.5, 2.5, 2.5, 2.5]}, "by_charge": {"+1": {"no_atom_moved_in_this_functional": true, "nearest_atoms_Å": {"Al": [2.57, 2.59, 2.6, 2.6]}, "guest_off_its_site_Å": 0.0, "largest_move_of_a_host_atom_Å": 0.11, "the_cell's_moment_μB": 0, "highest_filled_orbital": {"eV": -0.42, "percent_on_the_guest": 0}, "lowest_empty_orbital": {"eV": 1.8, "percent_on_the_guest": 3}}}}}, "structure": {"host": {"relaxed_in": "r²SCAN+rVV10", "relaxed_by": "our DFT code", "cell": {"a": 4.179, "c": 5.918}, "sites": [["Al", "2g", 0, 0.5, 0.2691], ["Sb", "1a", 0, 0, 0], ["As", "1c", 0.5, 0.5, 0.5]], "starting_structure": "an ordered model of a disordered alloy, made by putting other elements into a structure from the Materials Project or the Crystallography Open Database and relaxing it with the learned potential PET-OMat"}, "defect_in_r²SCAN+rVV10": {"supercell_vectors_Å": [[-4.179, -8.358, -5.918], [4.179, -8.358, 5.918], [-8.358, 4.179, 5.918]], "the_16_nearest_atoms_from_the_guest_by_charge_Å": {"+1": [["Al", 2.15, 0.0, -1.4], ["Al", -0.01, 2.17, 1.41], ["Al", -2.18, 0.0, -1.41], ["Al", -0.01, -2.18, 1.41], ["Sb", 2.07, -2.1, -2.95], ["Sb", 2.08, 2.11, -2.95], ["Sb", 2.1, 2.07, 2.96], ["Sb", -2.08, 2.11, -2.95], ["Sb", -2.08, -2.1, -2.96], ["Sb", 2.1, -2.08, 2.96], ["As", 4.18, -0.01, 0.02], ["Sb", -2.11, -2.08, 2.95], ["Sb", -2.11, 2.07, 2.96], ["As", 0.0, 4.19, -0.01], ["As", -4.2, 0.01, 0.02], ["As", 0.0, -4.2, -0.02]]}}}, "notes": {"on all the methods": ["Charges from +1 to −1 were calculated, in a supercell of 48 atoms whose images lie 11.1 Å apart. There, at one mean-value k-point, away from Γ, VASP relaxed 16 defect structures with PBEsol, and then, with r²SCAN+rVV10, the best at each charge that the defect held. A relaxation stops, often at its first step in the second functional, once it is predicted to gain under 4 meV more in the first or 8 meV in the second (16 after its first step), and that gain is counted. One that runs out of steps may have up to 50 meV left. The size correction (after Kumagai and Oba) uses a static permittivity of 11.1 to 11.2 by axis. Of the structures in PBEsol, 4 began from random distortions, at a charge of +1. Where PBEsol left other forms near the best there, the lowest few were relaxed in r²SCAN+rVV10 too. Last, one in PBEsol began from the best structure of a nearby charge. That stage found no clearly lower state that is counted.", "At a charge of −1 the extra electrons spread widely from each of the search's usual starting structures that settled in PBEsol, whose conduction band lies too low. So four distorted starting structures were relaxed again at a k-point where that band lies 0.42 eV higher. The lowest structure that kept those electrons localised was relaxed in r²SCAN+rVV10 at the usual k-point, and kept them there too.", "Only the nearest neighbours are listed, so longer bonds may be left out.", "Every value leaves out spin–orbit coupling, which in r²SCAN+rVV10 narrows the host's gap by 0.17 eV (17%).", "The host was relaxed with its symmetry kept. On a coarser k-mesh that both codes took, VASP's gap with the supercell's PAW files differs from our DFT code's in HSE06 by +0.025 eV (+1.9%), and in DD-RSH-CAM by +0.101 eV (+7.2%). The conduction-band bottom is set by our DFT code's gap, so depths below it from VASP's cells would change by as much against VASP's own.", "DD-RSH-CAM's share of exact exchange comes from the electronic permittivity in r²SCAN, and wasn't made self-consistent. Fitted to the screening in the random-phase approximation on r²SCAN's bands, its inverse range is 1.17 Å⁻¹.", "The search can still miss a lower structure. In 91 settled defects of a random sample, twelve further random starting structures at each charge that they held lowered the least energy at some Fermi level by over 0.1 eV in 11, in r²SCAN's first supercell. The median of those falls was 0.4 eV (17% of the gap), and the largest 1.9 eV. Counting unstable charges too, 27 of 424 states fell by over 0.1 eV. This record's values include no such further random structures.", "To scale any error here, 0.1 eV is 7.5% of this crystal's gap in HSE06. The tests and other runs of ours that the methods' notes cite mostly used earlier builds of the programs."], "on r²SCAN+rVV10": ["Aligned by the mean electrostatic potential, HSE06's valence-band top lies 0.25 eV below r²SCAN+rVV10's, and its conduction-band bottom 0.06 eV above r²SCAN+rVV10's, whose gap is 1.02 eV with the supercell's settings. Unless it is said below, a deep level stays put while those edges move, so its depth changes by that edge's shift.", "With r²SCAN+rVV10, VASP also relaxed the states that are stable or nearly so in a larger supercell, of 96 atoms whose images lie 14.5 Å apart, and corrected them likewise. That changed their energies by 0.00 eV at +1. In that cell they and the perfect crystal were last relaxed with four k-points in place of one, which by itself changed their energies by up to 0.01 eV. The results include those changes, while the structures are the first cell's. Any other charge takes the change of the nearest one that was repeated. Counting from the valence-band top, the first cell alone gave (+1/0) shallow, about 0.024 eV from the conduction-band bottom by a hydrogen-like model.", "The level (+1/0) is shallow: no deeper state of its electron was found by a search that began in PBEsol, and a hydrogen-like model with a calculated band mass of 0.22 free-electron masses binds it by roughly 0.024 eV.", "At a charge of +1, it has 4 Al at 2.57 to 2.60 Å, where As had 4 Al at 2.50 Å.", "These energies put the crystal 37 meV per atom above its competing phases of other formulas, so it is taken as level with them, which narrows the chemical potentials' range or fixes them.", "With the Fermi level at the valence-band top, the formation energy is 2.95 eV at a charge of −1. By these runs that charge is never stable, and in a larger cell the defect may not keep it.", "With the Fermi level less than 0.51 eV above the valence-band top its energy is below zero, so it would form until it had pushed the Fermi level back.", "The chemical potentials rest on energies at 0 K in r²SCAN+rVV10, by our DFT code, of the elements, the host and any competing phases, each relaxed within its symmetry and searched for lower magnetic states in small cells. Those phases were picked from lists of known and predicted crystals by earlier calculations and learned potentials' estimates, so one may have been missed. Unmeasured cells that seem to be only the host with a little of the guest weren't counted."], "on HSE06": ["Our DFT code then relaxed the perfect cell and three of the defect's structures in HSE06, on the same lattice but without dispersion forces. The perfect cell's atoms moved by up to 0.01 Å, which gained 0.01 eV, and the defect's structures were given the same moves beforehand. The valence-band top and the gap of 1.34 eV are HSE06's by our DFT code for the crystal's own cell, whose atoms were relaxed likewise, but on a k-mesh and with its symmetry kept. That widened the gap by 0.01 eV.", "At each structure's end our DFT code searched for a lower electronic state, with the net spin free. The atoms were held in that search, so it can miss a state that is lower only once they have moved. For the states that count it found none more than 0.03 eV lower.", "With r²SCAN+rVV10, VASP also relaxed the states that are stable or nearly so in a larger supercell, of 96 atoms whose images lie 14.5 Å apart, and corrected them likewise. That changed their energies by 0.00 eV at +1. In that cell they and the perfect crystal were last relaxed with four k-points in place of one, which by itself changed their energies by up to 0.01 eV. HSE06 wasn't run in that cell, and its energies at those charges are given the same changes. Any other charge takes the change of the nearest one that was repeated.", "As the Fermi level rises through the gap, the defect's charge goes from +1 to 0. (+1/0) is shallow: no deeper state of its electron was found, and a hydrogen-like model with a calculated band mass of 0.22 free-electron masses binds it by roughly 0.024 eV. No negative state was found to be stable in the gap (though the crossing (+1/−1) lies only 0.39 eV inside the conduction band).", "Counting from the valence-band top, the study from r²SCAN+rVV10's energies, in HSE06's gap of 1.33 eV on r²SCAN's structure, has (+1/0) shallow, about 0.024 eV from the conduction-band bottom by a hydrogen-like model.", "At a charge of +1, it has 4 Al at 2.58 to 2.60 Å, where As had 4 Al at 2.50 Å.", "The defect's own relaxation in HSE06 gained 0.00 eV at +1, 0.00 eV at 0 and 0.01 eV at −1.", "A shallow level's depth isn't the hybrid's own, since the model takes the mass and permittivity that the study in r²SCAN used."], "on DD-RSH-CAM": ["Our DFT code then relaxed the perfect cell and three of the defect's structures in DD-RSH-CAM, on the same lattice but without dispersion forces. The perfect cell's atoms moved by up to 0.01 Å, which gained 0.00 eV, and the defect's structures were given the same moves beforehand. The valence-band top and the gap of 1.42 eV are DD-RSH-CAM's by our DFT code for the crystal's own cell, whose atoms were relaxed likewise, but on a k-mesh and with its symmetry kept. That widened the gap by 0.01 eV. DD-RSH-CAM's share of exact exchange falls from 100% at short range to 11% at long range, which is the inverse of the crystal's electronic permittivity, and is half way between at 0.4 Å.", "At each structure's end our DFT code searched for a lower electronic state, with the net spin free. The atoms were held in that search, so it can miss a state that is lower only once they have moved. For the states that count it found none more than 0.03 eV lower.", "With r²SCAN+rVV10, VASP also relaxed the states that are stable or nearly so in a larger supercell, of 96 atoms whose images lie 14.5 Å apart, and corrected them likewise. That changed their energies by 0.00 eV at +1. In that cell they and the perfect crystal were last relaxed with four k-points in place of one, which by itself changed their energies by up to 0.01 eV. DD-RSH-CAM wasn't run in that cell, and its energies at those charges are given the same changes. Any other charge takes the change of the nearest one that was repeated.", "As the Fermi level rises through the gap, the defect's charge goes from +1 to 0. (+1/0) is shallow: no deeper state of its electron was found, and a hydrogen-like model with a calculated band mass of 0.22 free-electron masses binds it by roughly 0.024 eV. No negative state was found to be stable in the gap (though the crossing (+1/−1) lies only 0.32 eV inside the conduction band).", "Counting from the valence-band top, the study from r²SCAN+rVV10's energies, in HSE06's gap of 1.3 eV, has (+1/0) shallow, about 0.024 eV from the conduction-band bottom by a hydrogen-like model.", "At a charge of +1, it has 4 Al at 2.57 to 2.60 Å, where As had 4 Al at 2.50 Å.", "At a charge of −1 it can rearrange, but the best such structure that was found misses being stable by 0.67 eV where it comes nearest: it has 4 Al at 2.44 to 2.70 Å, where As had 4 Al at 2.50 Å, and lies 0.5 Å off the site.", "The defect's own relaxation in DD-RSH-CAM gained 0.00 eV at +1, 0.00 eV at 0 and 0.01 eV at −1.", "A shallow level's depth isn't the hybrid's own, since the model takes the mass and permittivity that the study in r²SCAN used."]}, "run_times": ["HSE06 single point, with a search for lower states, in our DFT code (48 atoms): 80 s on 8 vCPUs (AMD EPYC).", "HSE06 relaxation, with a search for lower states, in our DFT code, 4 runs (48 atoms): 55 to 256 s each on 8 vCPUs (AMD EPYC, Intel Xeon).", "HSE06 band edges of the host in our DFT code (4 atoms): 5 s on 16 vCPUs (AMD EPYC).", "HSE06 relaxation of the host's own cell in our DFT code (4 atoms): 9 s on 8 vCPUs (AMD EPYC).", "HSE06 band edges of the host in our DFT code (4 atoms): 7 s on 8 vCPUs (AMD EPYC).", "DD-RSH-CAM single point, with a search for lower states, in our DFT code (48 atoms): 116 s on 8 vCPUs (AMD EPYC).", "DD-RSH-CAM relaxation, with a search for lower states, in our DFT code, 4 runs (48 atoms): 111 to 385 s each on 8 vCPUs (AMD EPYC, Intel Xeon).", "DD-RSH-CAM band edges of the host in our DFT code (4 atoms): 6 s on 16 vCPUs (AMD EPYC).", "DD-RSH-CAM relaxation of the host's own cell in our DFT code (4 atoms): 16 s on 8 vCPUs (Intel Xeon).", "DD-RSH-CAM band edges of the host in our DFT code (4 atoms): 11 s on 8 vCPUs (AMD EPYC).", "HSE06 single point of a reference in our DFT code, 2 runs (2 to 3 atoms): 17 to 28 s each on 8 vCPUs (AMD EPYC).", "r²SCAN+rVV10 single point, with a search for lower states, in our DFT code, 2 runs (48 atoms): 71 to 73 s each on 8 vCPUs (AMD EPYC, Intel Xeon).", "r²SCAN+rVV10 single point of a reference in our DFT code, 2 runs (2 to 3 atoms): 3 to 7 s each on 8 vCPUs (AMD EPYC, Intel Xeon)."]}